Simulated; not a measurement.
{"formula": "Hf3NiPdAuAl3", "space_group": "P-6", "property": "optical response and colour of a metal", "method": {"name": "r²SCAN", "program": "dft", "known_error": "In our tests on 21 metals, its reflectance near 633 nm missed the measured one by 4 percentage points in the median, but by 19 to 28 in copper, TiN and AuAl₂, and in an earlier test by 38 in VN."}, "notes": ["The spectrum is that of independent particles, without local fields or spin–orbit coupling. The free electrons' damping isn't calculated, but taken as 0.1 eV. The transitions between bands are smeared by 0.1 eV, and their lifetimes, which would smooth peaks and dips, are left out.", "A reflectance is a flat surface's at normal incidence, and the colour is that of its mirror reflection in daylight. They and ε are means over polarisations. The film is free-standing and has that mean ε, and the sunlight is AM1.5G. The sphere is far smaller than the wavelength, and a value for a range is a mean over photon energy.", "The lowest plasmon is taken as the first energy at which ε₁ rises through zero with an ε₂ under 2, or under 5 if that zero is sharp. The strongest peak of energy loss can lie far higher. Over 8 eV ε₁ often grazes zero, so the plasmon can be many eV wide, and another zero could have counted. Its energy hasn't been tested against measurement."], "caution": "Some of these results are doubtful; see the notes after them.", "structure": {"cell": {"a": 6.953, "c": 3.656}, "sites": [["Hf", "3j", 0.0094, 0.4005, 0], ["Ni", "1a", 0, 0, 0], ["Pd", "1d", "1/3", "2/3", 0.5], ["Au", "1f", "2/3", "1/3", 0.5], ["Al", "3k", 0.2393, 0.2388, 0.5]], "relaxed_in": "r²SCAN", "starting_structure": "a calculated one from the Open Quantum Materials Database"}, "values": {"unscreened_plasma_energy_of_free_electrons_eV": 2.89, "least_unscreened_plasma_energy_over_polarisations_eV": 0.97, "polarisation_of_plasmon_and_onset": "along c", "lowest_plasmon_eV": 16.11, "interband_onset_eV": null, "reflectance_percent": {"450 nm": 51, "550 nm": 51, "633 nm": 54, "650 nm": 55}, "permittivity_at_633_nm": {"ε1": 1.8, "ε2": 23}, "interband_ε2": {"0.5 eV": 31, "0.75 eV": 36, "1 eV": 35, "1.25 eV": 37, "1.5 eV": 28, "2 eV": 22, "3 eV": 15, "5 eV": 9.8}, "colour_CIELAB": {"L*": 78, "a*": 1, "b*": 2, "C*": 2}, "sunlight_absorbed_by_an_opaque_piece_percent": 44, "daylight_through_a_10_nm_film_percent": 22, "width_of_hyperbolic_range_eV": 0.26, "absorption_of_a_small_sphere_in_water_um2_per_um3": {"400 to 700 nm": 14, "700 to 1350 nm": 4.3}, "mean_interband_ε2_from_800_to_2500_nm": 35}, "ground_state": {"method": "r²SCAN", "program": "dft", "energy_above_hull_meV_per_atom": 24, "magnetic_order": "none"}, "notes_on_the_results": {"notes": ["The free electrons' plasma energy is 2.89 eV (1.0 across c and 4.8 along c). The plasmon is given for light polarised along c, where the crystal conducts best. That polarisation's ε₁ first rises through zero at 0.95 eV, but with an ε₂ of 29 that is too damped to count as a plasmon. The lowest zero that is sharp, or has little loss, is the plasmon at 16.11 eV.", "Up to 8 eV, the mean ε₂ of the transitions between bands has a local peak of 43 at 0.6 eV. For light polarised along c, the ε₂ of the transitions between bands is already over 1 at 0.3 eV, the lowest energy that is looked at, so no onset is given. A clear window, in which it stays under 1 just above the plasmon, is looked for only where the plasmon lies under 5 eV.", "At 633 nm, depending on the polarisation, it reflects 55% across c and 53% along c, a contrast of 2 points.", "The absorption of a small sphere of it in water has no strong, clear peak between 0.5 and 5 eV, but rises to 50 μm² per μm³ by 5 eV. The sphere's plasmon needs ε₁ near −3.5 and a small ε₂.", "From 0.3 eV, the lowest energy that is looked at, to 0.56 eV the crystal is hyperbolic: ε₁ is negative for one polarisation and positive for another, and in both larger in size than ε₂. The loss matters least at 0.40 eV, where ε is 59 + 15i across c and −108 + 58i along c. Its upper end is set by the negative ε₁, and just beyond it ε is −36 + 38i along c.", "Its free electrons move almost only along one direction. Such a metal often opens a gap by a Peierls distortion, which needs a larger cell or less symmetry than the relaxation allows."]}, "run_times": {"this_property": ["r²SCAN single point with independent-particle optics (9 atoms, 588 k-points, 143 bands, k·p interpolation between the k-points): 2.2 min on 4 vCPUs (AMD EPYC)."]}}